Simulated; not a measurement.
{"step": "CH3CH2C* → CH3CHC* + H*", "face": "Ru(10-11)", "about": "Part of a network of reactions for the thermal atomic layer deposition of Ru on itself. The slab was cut from the crystal at rev-vdW-DF2's lattice (a = 2.711, c = 4.276 Å), and is 6.5 Å thick, with its lowest 50% of atoms held. In rev-vdW-DF2 its surface energy is 10% above that of the lowest face that was tried, (0001). In rev-vdW-DF2's tests of this slab with Cl, CO and an adatom, a finer k-mesh than the energies' moved an energy of adsorption by up to 0.02 eV (1.0%), a wider cell (where the site was the same) by 0.008 eV (0.4%), and more held layers by 0.09 eV (4.8%), where the percentages are of those energies' mean size.", "method": "Plane-wave PAW DFT in our DFT code. rev-vdW-DF2 made the structures and vibrations, from starts that learned potentials proposed, and r²SCAN+rVV10, optB88-vdW and RPBE are single points on those structures. optB88-vdW is close kin to rev-vdW-DF2, so their agreement shows little, and RPBE has no dispersion, so it binds large fragments too weakly. A star marks what is adsorbed. Each fragment is alone in its cell on a clean face, where a film that grows is crowded and rough. Energies are electronic, with no zero-point energy unless they say so. The slab is Ru56, with its lowest 28 atoms held, in a cell of 0.93 nm² by 25 Å, with a dipole correction. Its k-mesh is 2×2 shifted for structures and 3×3 for energies, which are extrapolated from a Gaussian smearing of 0.2 eV. Each energy had a search for lower electronic states. rev-vdW-DF2's also tested for a magnet, and the other methods have spin only where it found one. Wavenumbers are with the slab held still, so by the reduced mass the stretch of a bond to one of its atoms is too low, by up to about half where that atom is much the lighter. Reactants and products are each at their lowest found, and apart, from runs that aren't among those timed here. Atoms count as bonded within 1.22 times the sum of their covalent radii plus 0.1 Å, and hollows of different stacking aren't told apart.", "search": "The learned potential PET-MAD began 18 scans and 40 guesses with the bonds half made, and refined the lowest, which it also tried at 24 other places. Another learned potential climbed from 32 copies of the lowest tops. DFT tried 4 of the lowest paths, and a lower one may exist. Moves between sites and conformers are taken to be faster than the step. One calculator jumped between all these structures, which is the likely cause of any warning on its trajectory's energy.", "known_errors": ["Against 15 barriers of small molecules on Ru, Rh, Ir and NiAl, derived from measurements (three are those of functionals that match molecular beams, one of them RPBE), the mean absolute error was 0.41 eV (46% of the mean size) in rev-vdW-DF2, 0.50 (55%) in r²SCAN+rVV10, 0.35 (39%) in optB88-vdW and 0.16 (18%) in RPBE. On average rev-vdW-DF2 put the 7 from the gas 0.56 eV (77%) too low, the 5 splittings on the surface 0.29 eV (31%) too low and the 3 recombinations 0.28 eV (22%) too high. In rev-vdW-DF2, 29 differences between them of over 0.2 eV (0.87 on average) were 58% off, and 86% had the right sign. So rev-vdW-DF2 missed our pass mark (0.2 eV and 25%, with differences under 50% off and 85% right in sign). RPBE met it. Trends between faces are barely tested. No measured case had a halogen, a precursor or a large ligand, or was on Mo or a silicide.", "A random 162 steps were searched again on PET-MAD alone, about three times as hard and from another seed. In rev-vdW-DF2 its top was over 0.1 eV lower (about 14% of a typical barrier) in 24, and that much higher in 11. Only 10 of the lower ones were converged saddles that lead to the products, and those were at most 0.5 eV lower.", "As a test of the program alone, VASP made r²SCAN+rVV10 single points on the same structures for 1099 steps of smaller fragments without spin. Its barriers differed from our DFT code's by a mean 0.004 eV (0.6% of their mean size), and by at most 0.03."], "outcome": "The top is a saddle that was converged on DFT's forces, with a negative curvature along its mode. DFT relaxations from its two sides gave the structures before and after it. Those could stop at 0.05 eV/Å, so either may be a shelf and no true minimum.", "top_above_the_reactants_eV": {"rev-vdW-DF2": 0.52, "r²SCAN+rVV10": 0.52, "optB88-vdW": 0.59, "RPBE": 0.63, "range": "0.11 eV, 19% of their mean size (0.07 eV without RPBE)"}, "reaction_energy_eV": {"rev-vdW-DF2": -0.02, "r²SCAN+rVV10": -0.08, "optB88-vdW": 0.06, "RPBE": 0.15, "range": "0.23 eV, of values near zero (0.14 eV without RPBE)", "signs": "differ"}, "rates": {"about": "By transition-state theory, at kT/h over the highest in free energy of the top and the two sides, with no tunnelling, diffusion or count of equivalent paths. Where two fragments meet, a constant is per site, and is to be multiplied by both coverages. The adsorbate's atoms vibrate harmonically on a rigid slab, with imaginary modes and those under 50 cm⁻¹ raised to that, which understates the entropy of what is loosely bound.", "°C": [200, 300, 400], "forward": {"rev-vdW-DF2_zero_point_change_to_the_top_eV": -0.15, "rev-vdW-DF2_prefactor_over_the_top_at_300_°C_per_s": "3.7e+12", "log10_rate_constant_per_s": {"rev-vdW-DF2": [8.5, 9.3, 9.8], "r²SCAN+rVV10": [8.5, 9.3, 9.8], "optB88-vdW": [7.8, 8.7, 9.3], "RPBE": [7.3, 8.3, 9.0], "range": [1.2, 1.0, 0.8], "range_without_RPBE": [0.7, 0.6, 0.5]}}, "backward": {"rev-vdW-DF2_zero_point_change_to_the_top_eV": 0.01, "rev-vdW-DF2_prefactor_over_the_top_at_300_°C_per_s": "7.4e+12", "log10_rate_constant_per_s": {"rev-vdW-DF2": [7.0, 8.1, 8.8], "r²SCAN+rVV10": [6.4, 7.5, 8.4], "optB88-vdW": [7.2, 8.2, 8.9], "RPBE": [7.6, 8.5, 9.2], "range": [1.2, 1.0, 0.8], "range_without_RPBE": [0.8, 0.7, 0.5]}}}, "in_rev-vdW-DF2": {"apart": {"CH3CH2C*": "C to 4 Ru", "CH3CHC*": "C to 4 Ru; C to 1 Ru", "H*": "H to 3 Ru"}, "along_the_path": {"before": {"eV_against_the_top_on_the_structures_mesh": -0.52, "parting_C2–H3_Å": 1.11, "bonded": "C to 4 Ru"}, "top": {"eV_against_the_top_on_the_structures_mesh": 0.0, "parting_C2–H3_Å": 1.67, "bonded": "C to 4 Ru; C to 1 Ru; H to 1 Ru"}, "after": {"eV_against_the_top_on_the_structures_mesh": -0.58, "parting_C2–H3_Å": 2.94, "bonded": "C to 4 Ru; C to 1 Ru; H to 3 Ru"}}, "at_the_top": {"bonds_to_the_slab_Å": {"C1–Ru(s)": [2.1, 2.11, 2.15, 2.22], "C2–Ru(s)": [2.31], "H3–Ru(s)": [1.67]}, "own_bonds_Å": {"C1–C2": 1.45, "C2–H4": 1.1, "C2–C5": 1.51, "C5–H6": 1.1, "C5–H7": 1.1, "C5–H8": 1.1}, "bader_charge_e": -0.57, "bader_charges_e": {"C1": -0.57, "C2": -0.04, "H3": -0.08, "H4": 0.04, "C5": 0.03, "H6": 0.01, "H7": 0.01, "H8": 0.02}, "work_function_eV": {"clean": 5.2, "with_it": 4.6}, "d_band_centre_of_the_bonded_atoms_when_clean_eV": -1.38, "largest_move_of_a_slab_atom_Å": 0.13, "wavenumbers_cm-1": "767i 99 119 175 250 267 348 438 522 543 893 961 1033 1054 1171 1308 1350 1415 1426 1840 2920 2967 2987 3014", "structure_Å": "C1 0.00 0.00 0.90; C2 -0.51 0.60 2.11; H3 -1.67 1.73 1.72; H4 -1.26 0.02 2.65; C5 0.37 1.43 3.02; H6 -0.22 2.08 3.68; H7 1.07 2.05 2.44; H8 0.96 0.74 3.65; Ru(s) 1.33 1.36 -0.26; Ru(s) 1.31 -1.29 -0.21; Ru(s) -1.32 1.43 0.11; Ru(s) -1.34 -1.38 0.02"}}, "run_times": ["a search for a fragment's poses with the learned potential PET-MAD (64 atoms): 311 s on 16 vCPUs (AMD EPYC).", "a search for a step's saddles with the learned potential PET-MAD (64 atoms): 321 s on 16 vCPUs (Intel Xeon).", "rev-vdW-DF2 search for a saddle and its ends in our DFT code, with the learned potential PET-MAD choosing the steps, 2 runs (64 atoms): 330 to 602 s each on 16 vCPUs (AMD EPYC).", "rev-vdW-DF2 relaxation of a slab in our DFT code (56 atoms): 27 s on 16 vCPUs (AMD EPYC).", "rev-vdW-DF2 single point on a slab in our DFT code, with a search for lower electronic states, 3 runs (56 to 64 atoms): 19 to 386 s each on 16 vCPUs (AMD EPYC).", "r²SCAN+rVV10 single point on a slab in our DFT code, with a search for lower electronic states, 2 runs (56 to 64 atoms): 107 to 133 s each on 16 vCPUs (AMD EPYC).", "optB88-vdW single point on a slab in our DFT code, with a search for lower electronic states, 2 runs (56 to 64 atoms): 47 to 68 s each on 16 vCPUs (AMD EPYC, Intel Xeon).", "RPBE single point on a slab in our DFT code, with a search for lower electronic states, 2 runs (56 to 64 atoms): 29 to 30 s each on 16 vCPUs (AMD EPYC).", "searches for saddles and their ends with a learned potential, and not DFT (64 atoms): 13 s on one shared H100.", "rev-vdW-DF2 force constants of an adsorbate by finite differences in our DFT code, 2 runs (64 atoms): 263 to 457 s each on 16 vCPUs (AMD EPYC, Intel Xeon)."]}